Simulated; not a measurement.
{"formula": "Rb5AlMo4O16", "space_group": "P1", "property": "Bader charges", "method": {"name": "r²SCAN, with Bader's analysis of the density", "program": "our DFT code", "known_error": "In our tests on over 100 crystals, our DFT code's and VASP's mean charges of an element differed by 0.01 e in the median, and by about 0.3 e at most, in perchlorates, where our DFT code's match a calculation with all the electrons."}, "notes": ["Sites are numbered by element in the order of the structure's list, and are given only where an element's atoms differ by 0.05 e or more.", "A Bader charge is not an oxidation state: in a salt it's usually smaller, and in an alloy it also counts how the atoms share the space.", "Our own script averages the atoms' charges, and gives any maximum of the density on a bond between two like atoms of a non-metal or metalloid to those atoms.", "The remaining notes are on the crystal's structure and ground state.", "In a wide-gap oxide of Ti, V, Nb, Ta, Mo or W, the gap in r²SCAN is typically 0 to 15% below the measured edge of absorption, by our tests."], "caution": "The crystal's structure or ground state is in some doubt; see the notes after the results.", "values": {"mean_charges_e": {"Rb": 0.89, "Al": 2.58, "Mo": 2.69, "O": -1.11}, "charges_of_unlike_sites_e": {"Mo1": 2.74, "Mo2": 2.67, "Mo3": 2.67, "Mo4": 2.69, "O1": -0.99, "O2": -0.9, "O3": -0.97, "O4": -1.12, "O5": -1.04, "O6": -1.31, "O7": -1.0, "O8": -1.1, "O9": -1.08, "O10": -1.38, "O11": -1.04, "O12": -1.35, "O13": -1.11, "O14": -1.03, "O15": -1.31, "O16": -1.06}, "mean_basin_volumes_Å3": {"Rb": 25.9, "Al": 3.7, "Mo": 11.4, "O": 19.3}}, "structure": {"cell": {"a": 5.996, "b": 8.44, "c": 10.602, "alpha": 70.2, "beta": 84.7, "gamma": 86.72}, "sites": [["Rb", "1a", 0, 0, 0], ["Rb", "1a", -0.0326, 0.4738, 0.1978], ["Rb", "1a", 0.0366, 0.5773, 0.8315], ["Rb", "1a", 0.4221, 0.6771, 0.2707], ["Rb", "1a", 0.5357, 0.3561, 0.7403], ["Al", "1a", 0.6103, 0.1313, 0.449], ["Mo", "1a", 0.0716, 0.1388, 0.6209], ["Mo", "1a", 0.5121, 0.7792, 0.9069], ["Mo", "1a", 0.5222, 0.2192, 0.1244], ["Mo", "1a", 0.8573, 0.7441, 0.446], ["O", "1a", 0.082, 0.7011, 0.5451], ["O", "1a", 0.0308, 0.9389, 0.728], ["O", "1a", 0.0471, 0.2684, 0.7177], ["O", "1a", 0.2658, 0.7075, 0.0139], ["O", "1a", 0.2637, 0.3002, 0.0635], ["O", "1a", 0.3499, 0.1621, 0.5312], ["O", "1a", 0.5314, 0.0047, 0.154], ["O", "1a", 0.4937, 0.0012, 0.8334], ["O", "1a", 0.5456, 0.676, 0.7865], ["O", "1a", 0.5734, 0.2627, 0.2814], ["O", "1a", 0.6931, 0.5664, 0.4893], ["O", "1a", 0.6813, 0.928, 0.4537], ["O", "1a", 0.7378, 0.7182, 0.0119], ["O", "1a", 0.7372, 0.3081, 0.0025], ["O", "1a", 0.8467, 0.1994, 0.5051], ["O", "1a", 0.9682, 0.7764, 0.2805]], "relaxed_in": "r²SCAN", "starting_structure": "a calculated one from the Alexandria database"}, "ground_state": {"method": "r²SCAN", "program": "our DFT code", "energy_above_hull_meV_per_atom": 48, "magnetic_order": "none"}, "notes_on_the_results": {"notes": ["The basins leave out 3% of the cell, where the density is under 0.001 electrons per bohr³.", "The remaining notes are on the crystal's structure and ground state.", "The crystal's relaxation moved far from the starting structure."]}, "run_times": {"this_property": ["Our DFT code, r²SCAN single point with Bader charges (26 atoms, 96 k-points): 57 s on 16 vCPUs (Intel Xeon)."]}}